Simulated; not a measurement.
{"formula": "Ba4NiO6", "space_group": "R-3c", "property": "orbital make-up of the electronic states", "method": {"name": "r²SCAN+U (U = 2.4 eV on Ni), with Löwdin's projections of the states", "program": "our DFT code", "known_error": "In our tests on eleven compounds of Cr to Ni, VASP's U, which acts on other orbitals than our DFT code's, gave the d states 1 to 9 points more of the valence edge, in one made the lowest empty state another band's, and moved the d states' centre up by up to 0.4 eV and the anion's p down by up to 0.6 in the five where those were compared, while another choice of orbitals often changes a share by 10 to 60% of itself."}, "notes": ["Our DFT code projects the states on free atoms' orbitals, made orthogonal by Löwdin's method, and our own script averages over energy, so counts and shares are approximate.", "A shell's centre is the mean energy of the middle 80% of its filled states, over all its element's atoms, and its marks are the means around their 10% and 90% points. Its count includes its share of the bonds, so a formally empty shell has one too.", "What a shell has below the lowest energy that is counted, as in the 2s bands of N, O and F, is left out, so its count can be short.", "Energies are from the valence-band top, and states are counted down to −12 eV, or −17 for Ba 5p. A shell may have gaps between its marks, so its centre is a mean and needn't be a level. Weight in a distant band can pull a mark far out, and the centre too.", "The U lowers the filled states of the shell that it acts on and raises the empty ones, so these figures depend on its size.", "The shares of the highest filled and the lowest empty state are means over any states that are degenerate with them. Those within 0.3 eV can differ, since a flatter band nearby can outweigh that state.", "The rest of the states lies in shells that aren't named, such as most elements' outer s, or in no orbital, as between the atoms. Most metals' empty p shells aren't projected on, so their neighbours' counts and shares take in part of that weight.", "The empty d shell of Ba is projected on for the shares, and not for the counts.", "The d shell of Ba is wide enough to take in part of the neighbours' states, so its weight in the filled states can be too high.", "These states are calculated without spin–orbit coupling, which would split Ba 5p.", "The remaining notes are on the crystal's structure and ground state.", "In a compound of low-spin Fe, Co or Ni without moments, the gap in r²SCAN+U can be too wide as well as too narrow."], "structure": {"cell": {"a": 10.082, "c": 12.657}, "sites": [["Ba", "6a", 0, 0, 0.25], ["Ba", "18e", 0.3706, 0, 0.25], ["Ni", "6b", 0, 0, 0], ["O", "36f", 0.0187, 0.1688, 0.4105]], "relaxed_in": "r²SCAN+U (U = 2.4 eV on Ni)", "starting_structure": "a guess, made by putting other elements into another crystal's structure, and relaxing or resizing it with learned potentials"}, "values": {"filled_shells": {"Ba 5p": {"electrons_per_atom": 5.8, "centre_eV": -11.01, "lower_mark_eV": -11.7, "upper_mark_eV": -9.8}, "Ni 3d": {"electrons_per_atom": 8.1, "centre_eV": -3.56, "lower_mark_eV": -4.2, "upper_mark_eV": -1.1}, "O 2p": {"electrons_per_atom": 5.2, "centre_eV": -1.61, "lower_mark_eV": -3.9, "upper_mark_eV": -0.4}}, "shares_within_0.3_eV_of_the_valence_band_top_percent": {"O 2p": 85, "Ni 3d": 4, "Ba 5d": 3, "the rest": 8}, "shares_within_0.3_eV_of_the_conduction_band_bottom_percent": {"O 2p": 44, "Ni 3d": 44, "Ba 5d": 7, "the rest": 5}, "shares_of_the_highest_filled_state_percent": {"O 2p": 90, "Ba 5d": 1, "the rest": 9}, "shares_of_the_lowest_empty_state_percent": {"Ni 3d": 46, "O 2p": 39, "Ba 5d": 11, "the rest": 5}}, "ground_state": {"method": "r²SCAN+U", "program": "our DFT code", "energy_above_hull_meV_per_atom": 57, "magnetic_order": "none"}, "notes_on_the_results": {"notes": ["The highest energy at which Ba 5p holds most of the states is −10.08 eV, and the next band begins 5.65 eV above that."]}, "run_times": {"this_property": ["Our DFT code, r²SCAN+U single point with density of states, 2 runs (22 atoms, 4×4×4 k-mesh, 8×8×8 k-mesh for the density of states): 16 to 23 s each on 16 vCPUs (AMD EPYC).", "Of these, the runs added for the analysis of the shells (methods run: r²SCAN+U) used 4.3 vCPU-minutes.", "Of these, the runs added for the analysis of the band edges (methods run: r²SCAN+U) used 6.1 vCPU-minutes.", "A calculation may also rest on runs that weren't added for it."]}}